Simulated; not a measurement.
{"formula": "Li6AsP", "space_group": "P-6m2", "property": "relaxed structure and formation energy", "method": {"name": "r²SCAN", "program": "dft", "known_error": "On compounds other than oxides and halides in our tests, it missed measured formation enthalpies by 0.06 eV per atom and volumes by 1.6% on average. Its competing phases and elements may have used any of our builds. Put on one zero, their energies agreed within 0.13 meV per atom in nine of ten, but about one magnetic run in fifty ended in another state."}, "notes": ["A learned potential took the relaxation's first steps, and DFT finished it. No distortion of lower symmetry was looked for, except any that an order of spins or orbitals brings, so the crystal may be unstable against one.", "The hull is built from a list of measured and predicted phases of these elements, in the same method. Most of those were relaxed by a learned potential and then loosely by DFT, which in a few left the potential's cell as it was.", "A label such as Li1 counts that element's sites, in the structure's order.", "Our list of phases has no other structure of this formula, so none was compared."], "structure": {"cell": {"a": 4.291, "c": 7.664}, "sites": [["Li", "1a", 0, 0, 0], ["Li", "1b", 0, 0, 0.5], ["Li", "2h", "1/3", "2/3", 0.3376], ["Li", "2i", "2/3", "1/3", 0.1687], ["As", "1c", "1/3", "2/3", 0], ["P", "1f", "2/3", "1/3", 0.5]], "relaxed_in": "r²SCAN", "before_relaxation": {"source": "a calculated one from the Open Quantum Materials Database", "space_group": "P-6m2", "cell": {"a": 4.253, "c": 7.573}, "sites": [["Li", "1a", 0, 0, 0], ["Li", "1b", 0, 0, 0.5], ["Li", "2h", "1/3", "2/3", 0.3381], ["Li", "2i", "2/3", "1/3", 0.1686], ["As", "1c", "1/3", "2/3", 0], ["P", "1f", "2/3", "1/3", 0.5]]}}, "values": {"formation_energy_eV_per_atom": -0.808, "energy_above_hull_meV_per_atom": 3, "cohesive_energy_eV_per_atom": 2.77, "band_gap_eV": 1.04, "gap_is_direct": false, "least_direct_gap_eV": 2.52, "density_g_per_cm3": 2.0, "volume_Å3_per_atom": 15.28, "magnetic_order": "none", "dimensions_of_bonding": 3, "is_polar": false, "nearest_neighbours_Å": {"Li–As": 2.48, "Li–P": 2.48, "Li–Li": 2.49}, "neighbours": {"Li1": "3 As at 2.48 Å [LiAs₃ trigonal plane]", "Li2": "3 P at 2.48 Å and 6 Li at 2.77 Å", "Li3": "7 Li (1 at 2.49, 3 at 2.77 and 3 at 2.80 Å), 1 As at 2.59 Å and 3 P at 2.77 Å [LiAsP₃ tetrahedron, angles 101 to 117°]", "Li4": "1 P at 2.54 Å, 7 Li (1 at 2.59, 3 at 2.79 and 3 at 2.80 Å) and 3 As at 2.79 Å [LiPAs₃ tetrahedron, angles 100 to 118°]", "As": "11 Li (3 at 2.48, 2 at 2.59 and 6 at 2.79 Å)", "P": "11 Li (3 at 2.48, 2 at 2.54 and 6 at 2.77 Å)"}, "lowest_mixture_of_other_formulas": [{"formula": "Li3As", "space_group": "P6_3/mmc", "share_of_atoms": 0.5, "formation_energy_eV_per_atom": -0.823, "structure_is_from": "the Materials Project"}, {"formula": "Li3P", "space_group": "P6_3/mmc", "share_of_atoms": 0.5, "formation_energy_eV_per_atom": -0.799, "structure_is_from": "the Materials Project"}], "energy_above_that_mixture_meV_per_atom": 3}, "notes_on_the_results": {"notes": ["Through its 0 to 3 As and 0 to 3 P, each Li shares a face with 0 to 1 Li, edges with 6 Li, and corners with 18 to 25 Li (Li–As/P–Li 90 to 180°).", "The formation energy is relative to bcc Li, black As (not its usual form) and black P (measured enthalpies usually start from red P or else from white P, which lies higher).", "The relaxed crystal is itself among the listed phases, one from OQMD.", "No moments survive from a start with parallel spins.", "The band gap is indirect, from Γ to K. The least direct gap lies at a point near k = (0.3, 0.3, 0). Here k is in the reciprocal axes of the conventional cell.", "At its size, the gap in r²SCAN is typically 20 to 40% too narrow, by our tests, and can be under half the real one."]}, "run_times": {"relaxation_and_ground_state": ["The learned potential PET-MAD, first guess at the structure, which DFT may not use (8 atoms): 13 s on 4 vCPUs (AMD EPYC).", "r²SCAN single point, 2 runs (8 atoms): 5 s (405 k-points) and 8 s (81 k-points, spin-polarised) on 4 vCPUs (Intel Xeon).", "r²SCAN relaxation (8 atoms, 81 k-points, 4 steps): 7 s on 4 vCPUs (Intel Xeon).", "r²SCAN single point with band energies, 2 runs (8 atoms, 81 k-points): 7 s (bands at 13 k-points) and 9 s (bands at 65 k-points) on 4 vCPUs (Intel Xeon).", "Together these used 3.3 vCPU-minutes."]}}